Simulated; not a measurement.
{"material": "amorphous SiO₂/largely crystalline HfO₂ with an oxide layer of 50% Ca and 50% Ce, at 10.9×10¹⁴ cations/cm²", "family": "thinner and thicker dipole layers between amorphous silica and largely crystalline hafnia", "design": {"dopant": "Ca", "codopant": "Ce", "share": 50, "cations": 12}, "added_cations_1e14_per_cm2": {"Ca": 5.44, "Ce": 5.44}, "method": "Learned potentials made this structure. NEP89 quenched the two films, and PET-MAD relaxed them, and then, with every mass set to 25 u, melted the middle of the stack at 5000 K, held it at 3200 K for 4.5 ps, cooled it to 1400 K in 9 ps and then to 100 K, and relaxed it. r²SCAN at 500 eV (PAW, Γ point, dipole correction) then relaxed it for up to 12 steps, towards 0.12 eV/Å. Atoms tagged 0 stayed where the potentials put them, and those tagged 2 moved as one body. The undoped stacks' and crystalline oxides' values were calculated beforehand in the DFT code, with the same PAW files. A threshold shift is the vacuum step of a blank, which is the same stack with a layer of HfO₂, less this stack's. The blank's layer has as many cations as this one. What HSE06 adds to the blank is taken from a blank with eight. No cell was tested for whether bonds still join the silica to the hafnia.", "check_against_measurements": "At this dose the method failed its check. With La, Al and Y, mean shifts from the blank were 0.37 V off, where predicting no shift gives 0.29, though the three came out in the measured order. From the stack with no layer, which wasn't the check's zero, they were 0.20 V off. The measured values were interpolated or scaled from other doses, and the other elements and quantities are unchecked at this one. No measured shift was compared for Ca. No measured shift was compared for Ce.", "limits": "There is no silicon channel, gate metal or fixed charge, and the layer was put at the interface by hand. The potentials have no explicit long-range electrostatics. PET-MAD's energies favour large dipoles more than r²SCAN's do, so it probably exaggerates differences between layers. The slab's free faces can set its gap. The melt's height is fixed by an assumed volume for each oxide, which the added thickness mostly repeats.", "note": "This is one small glass. Its step scatters from glass to glass by 0.6 to 1.2 V, depending on the layer, so only the mean of many is a prediction. A state's shares are as the DFT code divides it among the atoms, and another division would give other shares.", "zero_of_the_shifts": "The blank only adds HfO₂ to HfO₂, which should shift nothing, yet its vacuum step lies 0.41 ± 0.05 V from that of the stack with no layer, for an unknown cause. So the zero of these shifts is unsure by about that much, and those from the blank were mostly more negative than the measured ones.", "threshold_shift_of_all_cells_V": {"mean": -0.842, "standard_error": 0.06, "cells": 122, "mean_from_the_stack_with_no_layer": -0.416}, "r2SCAN": {"vacuum_step_hafnia_less_silica_eV": -0.03, "slab_gap_eV": 0.465, "highest_filled_state_shares": {"O": 0.95, "Si": 0.0, "Hf": 0.04, "Ca": 0.0, "Ce": 0.0}, "lowest_empty_state_shares": {"O": 0.04, "Si": 0.0, "Hf": 0.0, "Ca": 0.0, "Ce": 0.96}, "threshold_shift_V": -1.408, "largest_force_left_eV_per_angstrom": 0.23, "dopants": {"Ca": {"effective_coordination_number": 4.49, "oxygen_bond_angstrom": 2.342, "share_of_its_oxygens_on_Si": 0.61, "share_of_its_oxygens_on_Hf": 0.3}, "Ce": {"effective_coordination_number": 5.25, "oxygen_bond_angstrom": 2.26, "share_of_its_oxygens_on_Si": 0.41, "share_of_its_oxygens_on_Hf": 0.41}}, "Si_O_Si_bridges": 40, "oxygens_on_one_Si": 16, "O_O_bonds": 0}, "structure_from_the_learned_potentials": {"cell_angstrom": [10.5, 10.5, 30.0], "elements": "O Si Si O O Si Si O O Si O O O O O O Si Si O O O O O Si O O O O O Si O O Si Si Si O O O O O Si O Si O O Si O Si O O O O O O Si Si Si O Si O Si O O O O O Si Si Si O O O O O Hf O O O O O Hf O Hf O Hf O O O O Hf O O O O O Hf O Hf Hf O Hf O O Hf Hf O O O O Hf O O Hf O O Hf Hf O Hf Hf O Hf Hf O O O Hf O O O O Hf O Hf O O Hf Hf O O O O O O Ca Ca O O O O Ce O Ca O O O Ca O Ce Ca O O Ca O O O O O O Ce O Ce Ce Ce", "tags": "100010010110110111110011000011111010011100101100100110011100101100100111222212212121221211222221122221211212112212211212111111212112211222111111111111111111111111111111111111", "positions_angstrom": [[2.87, 1.574, 10.052], [0.858, 0.258, 6.451], [0.683, 7.931, 6.103], [0.767, 7.976, 7.733], [0.377, 9.857, 15.177], [5.648, 7.048, 6.357], [1.409, 3.101, 6.516], [6.446, 3.563, 12.944], [6.904, 7.275, 5.305], [3.012, 1.018, 13.454], [0.802, 6.73, 19.292], [8.52, 2.298, 7.978], [10.133, 3.129, 12.825], [4.641, 10.337, 10.885], [2.857, 6.079, 7.823], [6.643, 0.969, 13.657], [4.126, 6.873, 11.712], [0.307, 8.688, 16.259], [9.17, 7.458, 11.205], [2.18, 9.316, 9.922], [10.346, 3.455, 6.258], [1.143, 9.414, 5.569], [8.463, 2.658, 10.674], [9.16, 9.099, 11.158], [4.306, 6.373, 5.702], [8.108, 4.556, 6.757], [7.948, 8.412, 7.39], [8.141, 2.042, 5.505], [7.505, 9.549, 11.374], [7.599, 2.538, 9.305], [7.224, 5.087, 16.909], [3.682, 6.616, 10.162], [6.34, 5.219, 12.864], [8.178, 8.204, 5.769], [5.958, 9.301, 10.843], [1.36, 10.481, 7.974], [1.685, 6.778, 5.575], [0.467, 2.485, 10.452], [6.236, 9.089, 9.312], [5.376, 8.04, 11.719], [8.206, 0.493, 6.059], [6.148, 6.028, 7.506], [6.686, 2.46, 14.225], [6.993, 0.261, 7.154], [2.936, 7.294, 12.643], [2.988, 0.007, 10.706], [1.627, 2.932, 8.103], [8.802, 3.104, 6.582], [10.007, 9.356, 9.71], [5.395, 8.51, 7.087], [6.852, 3.969, 9.008], [0.368, 7.247, 15.42], [4.865, 5.418, 12.106], [9.749, 0.4, 6.573], [2.838, 5.842, 6.229], [1.806, 2.834, 9.677], [8.64, 6.012, 10.719], [8.264, 6.067, 9.124], [6.639, 9.308, 7.822], [1.596, 1.596, 5.883], [9.819, 3.311, 11.284], [2.412, 4.269, 5.943], [6.371, 6.015, 14.219], [6.355, 1.619, 9.739], [9.667, 7.594, 5.58], [8.064, 9.692, 5.064], [3.294, 5.333, 9.258], [0.899, 9.18, 8.824], [7.376, 5.182, 8.074], [2.174, 4.383, 10.131], [1.665, 8.557, 17.179], [4.394, 4.16, 9.218], [4.543, 6.634, 23.125], [4.213, 8.383, 24.936], [3.064, 10.134, 24.51], [7.022, 4.884, 24.889], [8.489, 4.921, 21.026], [9.466, 8.387, 24.933], [7.064, 10.137, 22.93], [8.647, 3.368, 19.096], [0.401, 1.384, 23.403], [8.659, 1.341, 17.527], [5.657, 4.883, 23.411], [8.478, 8.32, 21.056], [3.067, 3.133, 24.507], [1.77, 4.889, 24.886], [0.641, 3.047, 19.294], [7.07, 6.628, 22.928], [3.474, 3.062, 19.115], [7.365, 10.122, 20.877], [4.54, 3.134, 23.117], [4.539, 10.136, 23.125], [9.792, 6.637, 23.12], [1.768, 1.384, 24.876], [9.465, 4.889, 24.936], [1.995, 10.175, 20.778], [3.186, 8.416, 21.028], [8.32, 6.634, 24.513], [5.655, 1.386, 23.414], [9.463, 1.38, 24.931], [8.319, 3.135, 24.518], [7.407, 5.623, 11.69], [1.815, 3.138, 22.923], [2.021, 3.068, 20.762], [4.627, 4.899, 19.503], [7.071, 3.134, 22.932], [4.955, 1.22, 17.481], [9.791, 3.138, 23.128], [0.668, 1.378, 21.273], [9.799, 1.385, 19.334], [9.785, 10.134, 23.115], [7.024, 8.384, 24.882], [10.019, 4.929, 19.464], [1.815, 10.131, 22.922], [1.819, 6.633, 22.923], [7.346, 3.223, 20.803], [7.358, 6.61, 20.767], [4.21, 1.388, 24.935], [4.687, 8.364, 19.608], [3.067, 6.633, 24.511], [3.184, 4.846, 20.935], [4.717, 1.358, 19.575], [2.101, 6.659, 20.816], [3.43, 6.664, 19.186], [0.689, 4.897, 21.206], [8.46, 1.461, 20.861], [0.406, 4.888, 23.408], [8.75, 6.646, 19.134], [1.772, 8.386, 24.88], [6.826, 8.316, 15.746], [0.661, 8.415, 21.242], [8.318, 10.133, 24.512], [7.021, 1.388, 24.89], [9.912, 8.397, 19.543], [8.646, 10.013, 19.301], [4.212, 4.88, 24.93], [0.405, 8.388, 23.405], [5.653, 8.385, 23.411], [3.448, 10.131, 19.189], [3.2, 1.372, 20.994], [5.921, 4.872, 21.224], [5.949, 1.427, 21.268], [0.051, 5.142, 17.449], [3.551, 7.076, 15.794], [5.914, 9.462, 13.983], [1.216, 8.554, 13.384], [5.606, 2.889, 15.386], [9.941, 9.72, 12.392], [2.417, 0.009, 12.228], [6.02, 10.119, 19.408], [4.99, 2.873, 10.901], [9.551, 8.582, 17.299], [8.955, 6.457, 16.584], [2.27, 4.355, 15.645], [3.815, 2.225, 12.638], [8.127, 2.669, 14.979], [1.683, 3.876, 13.553], [5.956, 6.631, 19.258], [7.435, 3.048, 17.141], [9.934, 1.139, 14.06], [1.757, 1.758, 14.117], [4.91, 8.624, 17.557], [7.365, 9.825, 17.435], [2.34, 1.276, 16.901], [0.621, 10.222, 19.285], [9.816, 4.904, 10.891], [3.84, 0.022, 14.446], [6.024, 3.154, 19.23], [5.946, 8.353, 21.275], [3.635, 2.918, 16.625], [4.326, 4.931, 17.415], [1.983, 6.128, 16.945], [3.354, 9.992, 16.847], [5.566, 6.661, 16.321]]}, "structure_after_r2SCAN": {"cell_angstrom": [10.5, 10.5, 30.0], "elements": "O Si Si O O Si Si O O Si O O O O O O Si Si O O O O O Si O O O O O Si O O Si Si Si O O O O O Si O Si O O Si O Si O O O O O O Si Si Si O Si O Si O O O O O Si Si Si O O O O O Hf O O O O O Hf O Hf O Hf O O O O Hf O O O O O Hf O Hf Hf O Hf O O Hf Hf O O O O Hf O O Hf O O Hf Hf O Hf Hf O Hf Hf O O O Hf O O O O Hf O Hf O O Hf Hf O O O O O O Ca Ca O O O O Ce O Ca O O O Ca O Ce Ca O O Ca O O O O O O Ce O Ce Ce Ce", "tags": "100010010110110111110011000011111010011100101100100110011100101100100111222212212121221211222221122221211212112212211212111111212112211222111111111111111111111111111111111111", "positions_angstrom": [[2.831, 1.641, 10.011], [0.858, 0.258, 6.451], [0.683, 7.931, 6.103], [0.767, 7.976, 7.733], [0.681, 10.087, 14.93], [5.648, 7.048, 6.357], [1.409, 3.101, 6.516], [6.587, 3.869, 12.672], [6.904, 7.275, 5.305], [3.031, 1.229, 13.369], [1.019, 6.986, 18.953], [8.52, 2.298, 7.978], [10.202, 3.321, 12.834], [4.597, 10.454, 10.733], [2.857, 6.079, 7.823], [6.176, 1.436, 12.774], [4.006, 6.967, 11.657], [0.531, 8.919, 16.001], [9.184, 7.578, 11.133], [2.135, 9.35, 9.963], [10.346, 3.455, 6.258], [1.143, 9.414, 5.569], [8.475, 2.735, 10.696], [9.104, 9.214, 11.099], [4.306, 6.373, 5.702], [8.108, 4.556, 6.757], [7.948, 8.412, 7.39], [8.141, 2.042, 5.505], [7.403, 9.59, 11.397], [7.654, 2.566, 9.311], [7.481, 5.198, 16.459], [3.754, 6.681, 10.071], [6.328, 5.5, 12.668], [8.178, 8.204, 5.769], [5.869, 9.364, 10.796], [1.36, 10.481, 7.974], [1.685, 6.778, 5.575], [0.456, 2.618, 10.461], [6.248, 9.046, 9.309], [5.183, 8.202, 11.727], [8.206, 0.493, 6.059], [6.148, 6.028, 7.506], [6.575, 2.629, 13.805], [6.993, 0.261, 7.154], [2.681, 7.246, 12.447], [2.936, 0.102, 10.657], [1.627, 2.932, 8.103], [8.802, 3.104, 6.582], [9.974, 9.437, 9.651], [5.395, 8.51, 7.087], [6.852, 3.969, 9.008], [0.541, 7.499, 15.14], [4.764, 5.583, 12.156], [9.749, 0.4, 6.573], [2.838, 5.842, 6.229], [1.803, 2.928, 9.678], [8.616, 6.16, 10.61], [8.344, 6.099, 9.001], [6.639, 9.308, 7.822], [1.596, 1.596, 5.883], [9.816, 3.44, 11.308], [2.412, 4.269, 5.943], [6.525, 6.303, 13.994], [6.46, 1.564, 9.685], [9.667, 7.594, 5.58], [8.064, 9.692, 5.064], [3.323, 5.351, 9.26], [0.899, 9.18, 8.824], [7.376, 5.182, 8.074], [2.118, 4.5, 10.086], [1.864, 8.76, 16.936], [4.376, 4.126, 9.319], [4.796, 6.926, 22.77], [4.466, 8.675, 24.581], [3.317, 10.425, 24.155], [7.275, 5.176, 24.535], [8.737, 5.202, 20.673], [9.719, 8.678, 24.578], [7.317, 10.429, 22.575], [8.85, 3.626, 18.724], [0.654, 1.676, 23.049], [8.971, 1.628, 17.116], [5.91, 5.175, 23.056], [8.73, 8.601, 20.7], [3.32, 3.425, 24.153], [2.022, 5.181, 24.531], [0.874, 3.344, 18.942], [7.323, 6.92, 22.573], [3.702, 3.36, 18.783], [7.622, 10.417, 20.535], [4.793, 3.426, 22.762], [4.792, 10.428, 22.77], [10.044, 6.929, 22.765], [2.021, 1.676, 24.521], [9.718, 5.181, 24.582], [2.237, 10.458, 20.436], [3.435, 8.694, 20.702], [8.573, 6.926, 24.158], [5.908, 1.678, 23.06], [9.716, 1.671, 24.577], [8.572, 3.427, 24.163], [7.22, 5.944, 11.379], [2.068, 3.43, 22.569], [2.256, 3.359, 20.422], [4.862, 5.184, 19.181], [7.324, 3.426, 22.577], [5.264, 1.551, 17.147], [10.044, 3.43, 22.773], [0.911, 1.668, 20.9], [10.058, 1.666, 18.994], [10.038, 10.426, 22.76], [7.277, 8.675, 24.527], [10.238, 5.19, 19.128], [2.068, 10.423, 22.568], [2.072, 6.925, 22.568], [7.59, 3.504, 20.459], [7.601, 6.893, 20.41], [4.462, 1.68, 24.581], [4.931, 8.642, 19.301], [3.32, 6.925, 24.156], [3.427, 5.139, 20.598], [4.959, 1.636, 19.249], [2.33, 6.945, 20.472], [3.668, 6.954, 18.841], [0.931, 5.175, 20.85], [8.712, 1.754, 20.513], [0.659, 5.18, 23.054], [8.964, 6.92, 18.77], [2.025, 8.678, 24.525], [7.067, 8.65, 15.414], [0.914, 8.702, 20.881], [8.571, 10.425, 24.157], [7.274, 1.68, 24.536], [10.152, 8.678, 19.208], [8.897, 10.318, 18.961], [4.464, 5.171, 24.576], [0.658, 8.679, 23.05], [5.906, 8.677, 23.057], [3.705, 10.393, 18.872], [3.444, 1.659, 20.647], [6.172, 5.17, 20.858], [6.202, 1.725, 20.909], [0.276, 5.419, 17.109], [3.812, 7.423, 15.492], [6.157, 9.786, 13.742], [1.128, 8.684, 13.13], [5.545, 3.138, 14.942], [9.848, 9.901, 12.308], [2.427, 0.155, 12.202], [6.264, 10.414, 19.077], [5.144, 2.744, 10.94], [9.75, 8.855, 16.992], [9.144, 6.704, 16.298], [2.478, 4.653, 15.339], [3.675, 2.48, 12.458], [7.944, 2.293, 14.58], [1.882, 4.141, 13.28], [6.2, 6.9, 18.874], [7.527, 3.201, 16.848], [10.108, 1.402, 14.137], [1.857, 2.026, 14.085], [5.194, 8.912, 17.247], [7.589, 10.104, 17.125], [2.568, 1.477, 16.717], [0.869, 10.498, 18.935], [9.728, 5.028, 10.927], [4.027, 0.326, 14.276], [6.246, 3.432, 18.888], [6.207, 8.625, 20.914], [3.768, 3.179, 16.358], [4.558, 5.209, 17.08], [2.201, 6.404, 16.645], [3.559, 10.195, 16.572], [5.775, 6.957, 16.082]]}, "run_times": ["melt and quench of 2 cells with the learned potential PET-MAD, 64 runs (174 atoms): 2,897 to 6,172 s each on 4 vCPUs (AMD EPYC, Intel Xeon).", "r²SCAN relaxation, 128 runs (174 atoms): 492 to 6,508 s each on 16 vCPUs (AMD EPYC, Intel Xeon).", "HSE06 single point, 3 runs (174 atoms): 1,021 to 1,399 s each on 16 vCPUs (Intel Xeon)."]}